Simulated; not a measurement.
{"formula": "BeSiAsP", "space_group": "Cc", "property": "effective masses", "method": {"name": "r²SCAN without spin–orbit coupling or phonons, as the bare bands' conductivity masses, averaged over each edge's carriers at 300 K", "program": "The DFT code and BoltzTraP2 26.3.1", "known_error": "In our tests against HSE06 with spin–orbit coupling, r²SCAN's mean masses were 8% off for the electrons of 12 semiconductors and 13% off for the holes of nine, which were mostly too light."}, "notes": ["A carrier's mass is the harmonic mean over directions.", "The distance to the next band is the least at one k-point, among the states within 0.1 eV of the edge.", "Coordinates of k are in the reciprocal axes of the conventional cell.", "The remaining notes are on the crystal's structure and ground state.", "The gap in r²SCAN is typically 20 to 30% too narrow, by our tests."], "caution": "Some of these results are doubtful; see the notes after them.", "values": {"electron_mass_mₑ": 0.38, "electron_masses_by_direction_mₑ": {"at 3° from c": 0.31, "along b": 0.4, "at 3° from the normal to the bc plane": 0.44}, "electron_density_of_states_mass_mₑ": 1.2, "effective_density_of_conduction_states_at_300_K_per_cm3": 3.3e+19, "conduction_bottom_at": "Γ", "distance_to_the_next_conduction_band_eV": 0.0, "hole_mass_mₑ": 0.41, "hole_masses_by_direction_mₑ": {"at 12° from c": 0.27, "along b": 0.46, "at 12° from the normal to the bc plane": 0.69}, "hole_density_of_states_mass_mₑ": 0.9, "effective_density_of_valence_states_at_300_K_per_cm3": 2.1e+19, "valence_top_at": "Γ", "distance_to_the_next_valence_band_eV": 0.01}, "structure": {"cell": {"a": 7.389, "b": 7.39, "c": 6.372, "beta": 125.22}, "sites": [["Be", "4a", 0, 0.133, 0], ["Si", "4a", 0.0134, 0.3807, 0.4999], ["As", "4a", 0.124, 0.1164, 0.7501], ["P", "4a", 0.1392, 0.3685, 0.2499]], "relaxed_in": "r²SCAN", "starting_structure": "a calculated one from the Open Quantum Materials Database"}, "ground_state": {"method": "r²SCAN", "program": "dft", "energy_above_hull_meV_per_atom": 4, "magnetic_order": "none"}, "notes_on_the_results": {"notes": ["With spin–orbit coupling the conduction bottom is at a point near k = (0.07, 0.07, 0.47), so the electrons' masses may differ from these."]}, "run_times": {"this_property": ["r²SCAN single point with band energies, 2 runs (8 atoms, 75 k-points): 3 s (bands at 1 k-point) and 17 s (bands at 113 k-points) on 4 vCPUs (AMD EPYC).", "r²SCAN single point with band energies, 4 runs (8 atoms, 75 k-points): from 6 s (bands at 295 k-points) to 12 s (bands at 320 k-points) on 16 vCPUs, summing to 36 s.", "BoltzTraP2, band interpolation and Boltzmann transport (8 atoms, 7 bands, 632 irreducible k-points): 10 s on 4 vCPUs (AMD EPYC).", "Together these used 12 vCPU-minutes."]}}